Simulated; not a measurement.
{"formula": "Sr3Sb2O", "space_group": "Cmcm", "property": "lattice thermal conductivity", "of": {"temperature_K": 300}, "method": {"name": "the phonons' Boltzmann equation by relaxation times, with three-phonon and isotope scattering but none by electrons, and wave-like tunnelling between branches, on forces from r²SCAN+rVV10", "program": "The DFT code and phono3py 4.13, with our own scripts for the force constants", "known_error": "In our tests near 300 K, some in PBEsol, crystals that were too anharmonic for this method or had imaginary modes came out at 0.3 to 4 times the measured value."}, "notes": ["The crystal is taken as perfectly ordered, and any mixing of its elements on one kind of site, as in a solid solution, would usually lower the conductivity, and greatly if their masses differ widely.", "An element's sites are numbered in the order in which the structure lists them.", "The supercells' electrons are smeared by 0.2 eV, which weakens any anomaly that comes from the Fermi surface.", "Wavevectors q are in the reciprocal axes of the conventional cell.", "The values leave out spin–orbit coupling."], "caution": "Some of these results are doubtful; see the notes after them.", "structure": {"cell": {"a": 3.822, "b": 25.279, "c": 7.269}, "sites": [["Sr", "4c", 0, 0.2062, 0.25], ["Sr", "8f", 0, 0.4069, 0.0012], ["Sb", "4c", 0, 0.0021, 0.25], ["Sb", "4c", 0, 0.82, 0.25], ["O", "4c", 0, 0.6487, 0.25]], "relaxed_in": "r²SCAN+rVV10", "starting_structure": "a calculated one from the Alexandria database"}, "values": {"conductivity_W_per_m_K": null}, "ground_state": {"method": "r²SCAN+rVV10", "program": "dft", "energy_above_hull_meV_per_atom": 75, "magnetic_order": "none"}, "notes_on_the_results": {"notes": ["The conductivity isn't settled, since the fitted force constants give imaginary phonons, among them one of 47i cm⁻¹ at q = (1/3, 1/3, 0) (in the Brillouin zone of Cmcm), moving the atoms mostly along a, with 79% of its kinetic energy on Sb (54% on Sb2 and 25% on Sb1) and 20% on Sr (16% on Sr2). That may be the fit's error or a real instability.", "With the imaginary modes simply left out, phono3py gives 0.59 W/(m K) at 300 K, as a mean over directions, with principal values from 0.45 to 0.82. That is by relaxation times and tunnelling, and without four-phonon scattering. It may be far off, and counts as no value. In our test in DFT, five real crystals with modes of up to 110i cm⁻¹ came out at 0.3 to 1.9 times their measured conductivities.", "In r²SCAN+rVV10 the crystal has no gap, or one of under 0.1 eV. Heat that electrons carry, which is most of a good metal's, is left out, and so is their scattering of phonons. In our test, InAs, InSb and black phosphorus, whose calculated gaps are under 0.1 eV, came within 13% of their measured conductivities. Cu, TiC and θ-TaN came within 15% of the lattice's part in published calculations that have that scattering, but W was 4 times as high. Al was about 2 to 3.5 times as high as published even without it. TiN, HfN, TaC and NbC, which were checked for their high values, were 4 to 9 times as high as published lattice parts.", "In its harmonic spectrum, by frozen waves, a mode at Γ or on the zone's boundary is too soft, beside the calculation's noise, to be sure of its frequency or that it's real.", "The remaining notes are on the crystal's structure and ground state.", "Another structure of this formula, one built by analogy with a form of Ba₃Sb₂O, in space group Pbam, lies 31 meV per atom below the crystal."]}, "run_times": {"this_property": ["Drawing of randomly displaced supercells: 1 s on 4 vCPUs (AMD EPYC).", "r²SCAN+rVV10 single point, 122 runs: from 17 s (36 atoms, 18 k-points) to 4.7 min (60 atoms, 36 k-points) on 16 vCPUs, summing to 2.8 h.", "phono3py, harmonic phonons, after a fit of force constants to given forces (12 atoms, 810 q-points): 60 s on 16 vCPUs (Intel Xeon).", "phono3py, phonon Boltzmann transport by relaxation times with three-phonon scattering, after a fit of force constants to given forces (12 atoms, 810 q-points): 3.9 min on 16 vCPUs (Intel Xeon).", "Together these used 45 vCPU-hours."]}}